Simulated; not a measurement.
{"formula": "K3OBr", "space_group": "Pm-3m", "property": "electric field gradients and quadrupole couplings", "method": {"name": "r²SCAN+rVV10", "program": "dft", "known_error": "In our tests on 74 crystals, 83 quadrupole couplings of various elements lay typically 10% from the measured ones, and within 25% four times in five, though small ones can be far off."}, "notes": ["The gradients are for atoms at rest. Vzz is the tensor's principal value of largest size. A coupling is the size of eQVzz/h, for the isotope's tabulated quadrupole moment Q (Stone, IAEA, INDC(NDS)-0833, 2021).", "The remaining notes are on the crystal's structure and ground state.", "The gap in r²SCAN+rVV10 is typically 20 to 30% too narrow, by our tests."], "structure": {"cell": {"a": 5.149}, "sites": [["K", "3c", 0, 0.5, 0.5], ["O", "1b", 0.5, 0.5, 0.5], ["Br", "1a", 0, 0, 0]], "relaxed_in": "r²SCAN+rVV10", "starting_structure": "a calculated one from the Materials Project"}, "values": {"sites": {"K": {"Vzz_1e21_V_per_m2": -9.7, "asymmetry": 0.0, "Vzz_axis": "along ⟨100⟩ (towards a neighbouring O)", "isotope": "39K", "quadrupole_coupling_size_MHz": 14.2, "highest_NQR_line_MHz": 7.08}, "O": {"Vzz_1e21_V_per_m2": 0.0}, "Br": {"Vzz_1e21_V_per_m2": 0.0}}}, "ground_state": {"method": "r²SCAN+rVV10", "program": "dft", "energy_above_hull_meV_per_atom": 3, "magnetic_order": "none"}, "notes_on_the_results": {"notes": ["Among the atoms of K, Vzz lies along 3 different directions."]}, "run_times": {"this_property": ["r²SCAN+rVV10 single point with electric field gradients (5 atoms, 7×7×7 k-mesh): 5 s on 4 vCPUs (AMD EPYC)."]}}